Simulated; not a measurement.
{"series": "A free film of a compound in the phase tetragonal (P4₂/nmc) with (110) faces, 2 layers of cations thick, with its lattice free, bare", "what_changes": "the compound", "about": "These values are gathered from the members' own records, and the series may have further members that aren't given here. A pair of members is compared in the methods that have both. The methods disagree on it if two put it in opposite orders, each by more than any stated margin, and it's otherwise too close to tell if one is within that margin. Signs are counted likewise. A percentage is null where the mean size is within the margin. Agreement between methods doesn't show that they're right.", "quantities": [{"quantity": "the film's energy over the compound's usual crystal, in meV per cation", "methods_and_checks": ["Single points, in VASP unless another code is named, on r²SCAN+rVV10 structures that the learned potential PET-MAD searched, at 0 K with static nuclei. One-shot HSE06 is HSE06's energy and levels on r²SCAN+rVV10's orbitals, without self-consistency. r²SCAN+rVV10's bare surface energies, as means over Wulff shapes, against 17 measured on oxides, nearly all by calorimetry on powders: 28% off on average (our mark is 25%), and 7 are too large in size; the changes between them are 79% off (mark 50%), and 37 of 49 go the right way. This missed our marks. The measurements disagree too: monoclinic ZrO2 has 3.45 J/m² by its heat of solution (Radha et al., 2009), and 1.93 by that of adsorbing water (Drazin and Castro, 2015). r²SCAN+rVV10's shifts of the outer atoms, against 18 from diffraction on TiO2, Al2O3, MgO and ZnO: 64% off on average (our mark is 40%), and 12 are too large in size; 16 of 18 have the right sign. This missed our marks. A search with twice the effort, from another seed, found a lower form, by over 0.02 J/m², in 0 of 40 bare films that keep their phase. The largest gain was 0.00 J/m², or 0% of their mean surface energy. The records give the forms so found, but a film with no such start may have missed as much."], "members": [{"member": "HfO2", "note": "It has left its phase, as it was cut.", "r²SCAN+rVV10": 929.3, "r²SCAN": 749.0, "PBEsol": 699.1, "LDA": 885.3, "one-shot HSE06": 620.5, "HSE06": 619.7}, {"member": "ZrO2", "note": "It has left its phase, as it was cut.", "r²SCAN+rVV10": 848.5, "r²SCAN": 678.9, "PBEsol": 633.4, "LDA": 823.9, "one-shot HSE06": 563.5, "HSE06": 566.4}, {"member": "Hf0.5Zr0.5O2", "note": "It has left its phase, as it was cut.", "r²SCAN+rVV10": 888.0, "r²SCAN": 713.0, "PBEsol": 668.1, "LDA": 857.4, "one-shot HSE06": 592.6, "HSE06": 593.6}], "agreement": {"margin": 8.0, "all methods": {"on_each_member's_sign": {"agree": 3, "disagree": 0}, "on_each_pair's_order": {"agree": 3, "disagree": 0}}, "r²SCAN against r²SCAN+rVV10": {"on_each_member's_sign": {"agree": 3, "disagree": 0}, "on_each_pair's_order": {"agree": 3, "disagree": 0}, "mean_difference": -175.0, "mean_absolute_difference_as_percent_of_the_mean_size": 19.7, "mean_absolute_difference_in_changes_between_members_as_percent_of_their_mean_size": 13.2}, "PBEsol against r²SCAN+rVV10": {"on_each_member's_sign": {"agree": 3, "disagree": 0}, "on_each_pair's_order": {"agree": 3, "disagree": 0}, "mean_difference": -222.0, "mean_absolute_difference_as_percent_of_the_mean_size": 25.0, "mean_absolute_difference_in_changes_between_members_as_percent_of_their_mean_size": 18.7}, "LDA against r²SCAN+rVV10": {"on_each_member's_sign": {"agree": 3, "disagree": 0}, "on_each_pair's_order": {"agree": 3, "disagree": 0}, "mean_difference": -33.1, "mean_absolute_difference_as_percent_of_the_mean_size": 3.7, "mean_absolute_difference_in_changes_between_members_as_percent_of_their_mean_size": 24.0}, "one-shot HSE06 against r²SCAN+rVV10": {"on_each_member's_sign": {"agree": 3, "disagree": 0}, "on_each_pair's_order": {"agree": 3, "disagree": 0}, "mean_difference": -296.0, "mean_absolute_difference_as_percent_of_the_mean_size": 33.4, "mean_absolute_difference_in_changes_between_members_as_percent_of_their_mean_size": 29.5}, "HSE06 against r²SCAN+rVV10": {"on_each_member's_sign": {"agree": 3, "disagree": 0}, "on_each_pair's_order": {"agree": 3, "disagree": 0}, "mean_difference": -295.0, "mean_absolute_difference_as_percent_of_the_mean_size": 33.2, "mean_absolute_difference_in_changes_between_members_as_percent_of_their_mean_size": 34.0}}}, {"quantity": "the film's gap, in eV", "methods_and_checks": ["Single points, in VASP unless another code is named, on r²SCAN+rVV10 structures that the learned potential PET-MAD searched, at 0 K with static nuclei. One-shot HSE06 is HSE06's energy and levels on r²SCAN+rVV10's orbitals, without self-consistency. The crystals' ionisation energies in HSE06, one-shot or self-consistent, against 9 from photoemission on oxides and GaN: 7% off on average (our mark is 10%), and 3 are too large in size; the changes between them are 71% off (mark 50%), and 24 of 27 go the right way. This missed our marks. A search with twice the effort, from another seed, found a lower form, by over 0.02 J/m², in 0 of 40 bare films that keep their phase. The largest gain was 0.00 J/m², or 0% of their mean surface energy. The records give the forms so found, but a film with no such start may have missed as much. One-shot gaps are wider than self-consistent ones by 10% in TiO2, 32% in CeO2, and within 5% of them in our other compounds that had both."], "members": [{"member": "HfO2", "note": "It has left its phase, as it was cut.", "r²SCAN+rVV10": 5.6, "one-shot HSE06": 6.9, "HSE06": 6.78}, {"member": "ZrO2", "note": "It has left its phase, as it was cut.", "r²SCAN+rVV10": 5.08, "one-shot HSE06": 6.33, "HSE06": 6.22}, {"member": "Hf0.5Zr0.5O2", "note": "It has left its phase, as it was cut.", "r²SCAN+rVV10": 5.31, "one-shot HSE06": 6.58, "HSE06": 6.47}], "agreement": {"margin": 0.05, "all methods": {"on_each_member's_sign": {"agree": 3, "disagree": 0}, "on_each_pair's_order": {"agree": 3, "disagree": 0}}, "one-shot HSE06 against r²SCAN+rVV10": {"on_each_member's_sign": {"agree": 3, "disagree": 0}, "on_each_pair's_order": {"agree": 3, "disagree": 0}, "mean_difference": 1.27, "mean_absolute_difference_as_percent_of_the_mean_size": 23.9, "mean_absolute_difference_in_changes_between_members_as_percent_of_their_mean_size": 9.6}, "HSE06 against r²SCAN+rVV10": {"on_each_member's_sign": {"agree": 3, "disagree": 0}, "on_each_pair's_order": {"agree": 3, "disagree": 0}, "mean_difference": 1.16, "mean_absolute_difference_as_percent_of_the_mean_size": 21.8, "mean_absolute_difference_in_changes_between_members_as_percent_of_their_mean_size": 7.7}}}, {"quantity": "the mean strain of the free lattice, in per cent", "methods_and_checks": ["Single points, in VASP unless another code is named, on r²SCAN+rVV10 structures that the learned potential PET-MAD searched, at 0 K with static nuclei. One-shot HSE06 is HSE06's energy and levels on r²SCAN+rVV10's orbitals, without self-consistency. It hasn't been checked against measurements. A search with twice the effort, from another seed, found a lower form, by over 0.02 J/m², in 0 of 40 bare films that keep their phase. The largest gain was 0.00 J/m², or 0% of their mean surface energy. The records give the forms so found, but a film with no such start may have missed as much."], "members": [{"member": "HfO2", "note": "It has left its phase, as it was cut.", "r²SCAN+rVV10": -0.76}, {"member": "ZrO2", "note": "It has left its phase, as it was cut.", "r²SCAN+rVV10": -0.58}, {"member": "Hf0.5Zr0.5O2", "note": "It has left its phase, as it was cut.", "r²SCAN+rVV10": -0.67}]}]}